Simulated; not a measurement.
{"formula": "Fe2Pd6Sb", "space_group": "Fmmm", "property": "magnetocrystalline anisotropy and orbital moments", "method": {"name": "r²SCAN with spin–orbit coupling, in the projected form, by second variation, summed by tetrahedra", "program": "dft", "known_error": "On 20 ferromagnetic metals in our tests, given their measured structures and orders, it had the measured easy direction for 16 and the anisotropy constant within a factor of two for 10, but another order can reverse its sign. r²SCAN has no unique form for spins that can tilt. On 60 random magnets with small cells, in the DFT code but with smearing, older PAW data and coarser k-meshes, the spin–orbit part in its multicollinear form, which we trust less, differed from the projected form's by a median of 21%, and had the other sign for 6. In the projected form, second variation came within 10% of self-consistent runs for 56 of the 58 of those that had both."}, "notes": ["These values belong to the calculated collinear order, which may well not be the real one, and another order would have others.", "The anisotropy is for 0 K, and includes the dipolar energy. We haven't tested the orbital moments against measurements.", "An element's sites are numbered as they come in the structure.", "The remaining notes are on the crystal's structure and ground state.", "r²SCAN puts the magnetic metals Cr, Fe and Co too low in energy beside many of their compounds, so one that has been made can seem unstable, most of all where that element is among its competing phases.", "r²SCAN can give a metal moments that are too large, or that the real one lacks, and can choose the wrong order."], "caution": "The crystal's structure or ground state is in some doubt; see the notes after the results.", "structure": {"cell": {"a": 4.493, "b": 8.994, "c": 13.531}, "sites": [["Fe", "8i", 0, 0, 0.331], ["Pd", "8h", 0, 0.3422, 0], ["Pd", "16m", 0, 0.1554, 0.1717], ["Sb", "4a", 0, 0, 0]], "relaxed_in": "r²SCAN", "starting_structure": "a calculated one from the Alexandria database"}, "values": {"anisotropy_constant_MJ_per_m3": 0.55, "anisotropy_energy_meV_per_magnetic_atom": 0.23, "easy_axis": "b", "hard_axis": "c", "direction_is_clear_of_the_k_point_error": true, "orbital_moments_μB": {"spins along b": {"Fe": 0.061, "Pd2": 0.024}, "spins along a": {"Fe": 0.048, "Pd2": 0.023}}}, "ground_state": {"method": "r²SCAN", "program": "dft", "energy_above_hull_meV_per_atom": 47, "magnetic_order": "antiferromagnetic"}, "notes_on_the_results": {"notes": ["In the calculated order, spins are parallel out to 4.49 Å, and opposed in all of the Fe–Fe pairs at 4.57 Å and in none at 5.00 Å. The real crystal's pattern can be another.", "Spin–orbit coupling is added to the collinear state by second variation. In r²SCAN the spin moments within atomic spheres are Fe ±3.46, Pd2 ±0.22 μB.", "The easiest direction is b. Spins along a cost 0.234 meV per magnetic atom more, and along c, the hardest, 0.483. The barrier between the first two is K = 0.55 MJ/m³, to within about 0.02 from the k-points and how they are summed.", "In meV per magnetic atom, the energy along a less that along b is made of +0.259 from spin–orbit coupling in second variation with smearing, +0.001 from removing the smearing and −0.025 from the dipolar fields between the atoms (without a sample's shape). Half the change in each element's spin–orbit energy is Fe +0.215, Pd +0.035, Sb +0.019. That splits what two elements cause together equally between them, and would add up to the first part if second order were exact.", "Orbital moments are means over a site's atoms, projected on orthogonalised (Löwdin) atomic orbitals, in second variation, and positive where parallel to the atom's spin.", "The dipolar part is summed over the spin density of the run without spin–orbit coupling. It leaves out each atom's field on itself, taking an atom to be all the points that lie nearest to it.", "In its projected form, r²SCAN sees the spin density only along the direction that is being tested, so a tilt of the spins away from that direction has no exchange field.", "The finest k-mesh has 1,800 points. The directions' energies are summed on it by tetrahedra, which have no smearing but converge more slowly with the k-mesh. The density, the spin and orbital moments and the elements' shares have a Gaussian smearing of 0.1 eV. The PAW data and the cutoff, of 561 eV, are the defaults of the DFT code.", "The remaining notes are on the crystal's structure and ground state.", "The crystal's relaxation moved far from the starting structure."]}, "run_times": {"this_property": ["r²SCAN single point (18 atoms, 225 k-points, spin-polarised): 30 s on 16 vCPUs (Intel Xeon).", "NumPy and SciPy, dipolar sum over the spin density: 9 s on 16 vCPUs (Intel Xeon).", "r²SCAN single point with force-theorem magnetic anisotropy, continued from the converged state (18 atoms, 225 k-points, 1,800-point k-mesh for the non-self-consistent bands, spin-polarised): 5.7 min on 16 vCPUs (Intel Xeon).", "Together these used 1.7 vCPU-hours."]}}